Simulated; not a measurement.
{"formula": "C9H21CuIN3", "space_group": "P-1", "property": "band gap", "method": {"name": "HSE06, without phonons or spin–orbit coupling, but for the values that name the coupling", "program": "dft", "known_error": "In our tests on crystals of molecules or rare-gas atoms, HSE06's gap was 2 to 4.6 eV narrower than our G₀W₀'s and 3.8 narrower than one measured band gap, though 0.3 above one edge of absorption."}, "notes": ["HSE06's band edges were sought on its k-mesh, at points where the ground state's bands lie at or near their edges, and where its own levels pointed to a narrower gap. So a place that symmetry doesn't fix is usually taken from those bands, and is only rough.", "The change that spin–orbit coupling makes to the gap is from HSE06 made self-consistent with it.", "Coordinates of k are in the reciprocal axes of the conventional cell.", "The remaining notes are on the crystal's structure and ground state.", "r²SCAN binds monovalent Cu in halides too weakly against divalent Cu and the metal, by 0.3 to 0.5 eV for each Cu atom in our tests against measurement. So it makes the real CuCl, CuBr and CuI unstable, and halides with less Cu too stable."], "values": {"band_gap_eV": 4.2, "gap_type": "indirect", "valence_top_at": "zone-boundary point k = (0.5, −0.5, 0)", "conduction_bottom_at": "near k = (0.2, −0.2, 0.13)", "least_direct_gap_eV": 4.23, "least_direct_gap_at": "near k = (0.2, −0.2, 0.13)", "band_gap_with_spin_orbit_eV": 4.17, "least_direct_gap_with_spin_orbit_eV": 4.2}, "structure": {"cell": {"a": 8.033, "b": 8.789, "c": 10.485, "alpha": 105.99, "beta": 97.24, "gamma": 112.32}, "sites": [["N", "2i", 0.0259, 0.1697, 0.3045], ["N", "2i", 0.1314, 0.1407, 0.7749], ["N", "2i", 0.2897, 0.9793, 0.8139], ["H", "2i", 0.0056, 0.166, 1.0025], ["H", "2i", 0.0395, 0.6911, 0.0734], ["H", "2i", 0.0231, 0.1423, 0.7153], ["H", "2i", 0.1303, 0.3966, 0.0853], ["H", "2i", 0.1558, 0.0735, 0.5075], ["H", "2i", 0.1997, 0.0408, 0.2713], ["H", "2i", 0.1735, 0.7575, 0.8689], ["H", "2i", 0.2038, 0.4749, 0.8133], ["H", "2i", 0.2747, 0.7235, 0.7287], ["H", "2i", 0.2658, 0.3046, 0.5546], ["H", "2i", 0.327, 0.2955, 0.2006], ["H", "2i", 0.3217, 0.2662, 0.9645], ["H", "2i", 0.3634, 0.4406, 0.3675], ["H", "2i", 0.3634, 0.5711, 0.9772], ["H", "2i", 0.3944, 0.1805, 0.5133], ["H", "2i", 0.4198, 0.4628, 0.8312], ["H", "2i", 0.4203, 0.8526, 0.8968], ["H", "2i", 0.481, 0.0095, 0.6911], ["H", "2i", 0.4924, 0.3155, 0.3412], ["H", "2i", 0.4204, 0.87, 0.13], ["H", "2i", 0.4507, 0.1999, 0.768], ["Cu", "2i", 0.0162, 0.3848, 0.4165], ["C", "2i", 0.0695, 0.2903, 0.9852], ["C", "2i", 0.1235, 0.9783, 0.7588], ["C", "2i", 0.2074, 0.1657, 0.3375], ["C", "2i", 0.2163, 0.2885, 0.9062], ["C", "2i", 0.2588, 0.1813, 0.4869], ["C", "2i", 0.288, 0.8194, 0.8274], ["C", "2i", 0.3072, 0.4597, 0.8805], ["C", "2i", 0.3564, 0.3132, 0.3096], ["C", "2i", 0.4596, 0.0861, 0.7843], ["I", "2i", 0.1731, 0.6884, 0.4024]], "relaxed_in": "r²SCAN+rVV10", "starting_structure": "a measured one from the Crystallography Open Database"}, "ground_state": {"method": "r²SCAN+rVV10", "program": "dft", "energy_above_hull_meV_per_atom": 108, "band_gap_eV": 3.03, "band_gap_with_spin_orbit_eV": 3.01, "magnetic_order": "none"}, "notes_on_the_results": {"notes": ["At their nearest, the two edges' k-points lie 0.29 Å⁻¹ apart.", "The remaining notes are on the crystal's structure and ground state.", "Its volume ends 7% smaller than in the measured structure from which it began. The calculation leaves out thermal and zero-point expansion."]}, "run_times": {"this_property": ["HSE06 single point with band energies (70 atoms, 12 k-points, bands at 8 k-points): 44 s on 32 vCPUs (Intel Xeon).", "HSE06 single point with band energies (70 atoms, 8 k-points, bands at 1 k-point): 16 s on 16 vCPUs (AMD EPYC).", "HSE06+SOC single point with band energies (70 atoms, 8 k-points, bands at 1 k-point): 2.5 min on 32 vCPUs (Intel Xeon).", "Together these used 1.8 vCPU-hours."]}}